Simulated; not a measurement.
{"formula": "IrGe", "space_group": "Pnma", "property": "phonon-limited electrical resistivity", "method": {"name": "Harmonic phonons and their coupling to the electrons by linear response in r²SCAN, without spin–orbit coupling, and then the Boltzmann equation, whose result our own script scales to the converged plasma energy", "program": "dft", "known_error": "In our tests it gave 0.35 to 1.6 times the measured resistivities of 37 compounds, and typically 0.85 times."}, "notes": ["The mesh of phonons stands for a supercell 11 Å wide. The electrons' smearing of 0.4 eV, with which the phonons were calculated, can hide a weak charge-density wave. For the sums over the Fermi surface, the phonons and their coupling were interpolated onto a much denser mesh.", "The resistivity that is given without an axis is the inverse of the conductivity's mean over directions, the mean free path is a mean too, and the plasma energy a root mean square.", "Spin–orbit coupling is left out, which may matter with Ir.", "In our tests on 20 superconductors, λ in r²SCAN was typically 1.5 times the value inferred from experiment."], "caution": "The crystal's structure or ground state is in some doubt; see the notes after the results.", "structure": {"cell": {"a": 5.569, "b": 3.577, "c": 6.278}, "sites": [["Ir", "4c", 0.0013, 0.25, 0.2094], ["Ge", "4c", 0.1935, 0.25, 0.5785]], "relaxed_in": "r²SCAN", "starting_structure": "a measured one from the Crystallography Open Database"}, "values": {"resistivity_300K_microohm_cm": 34, "resistivity_by_axis_300K_microohm_cm": {"a": 74, "b": 21, "c": 38}, "resistivity_rise_300K_percent_per_K": 0.35, "resistivity_77K_microohm_cm": 6.9, "resistivity_of_8nm_wire_along_best_of_three_axes_300K_microohm_cm": 27, "current_weighted_mean_free_path_300K_nm": 3.6, "drude_lifetime_300K_fs": 5.5, "electronic_thermal_conductivity_by_wiedemann_franz_300K_W_per_m_K": 21, "plasma_energy_eV": 5.1, "plasma_energy_by_axis_eV": {"a": 3.7, "b": 6.4, "c": 4.9}, "root_mean_square_fermi_speed_1e6_m_per_s": 0.55, "states_of_both_spins_at_fermi_level_per_eV_per_atom": 0.52, "electron_phonon_coupling_lambda": 0.82, "transport_electron_phonon_coupling": 0.82, "phonon_energy_below_which_half_of_the_transport_coupling_lies_meV": 8.5, "phonon_energy_below_which_half_of_the_resistivity_at_77K_lies_meV": 7.3}, "measured": ["Measured: electron–phonon coupling constant 0.78 (polycrystal, by McMillan's formula, McMillan formula from measured Tc and calorimetric Debye temperature)."], "ground_state": {"method": "r²SCAN", "program": "dft", "energy_above_hull_meV_per_atom": 0, "magnetic_order": "none"}, "notes_on_the_results": {"notes": ["In μΩ cm, the resistivity is 1207 times the transport coupling, λ_tr, over the square of the plasma energy in eV, times 0.98 for how fully 300 K excites the phonons, and times 0.92 for the rest: the current favours the states that scatter least, and the bands change within kT of the Fermi level. The rise with temperature and the value at 77 K are by Ziman's formula, which at 77 K lay 10 to 80% above the full Boltzmann equation in our tests.", "The wire is a square one along b, the best of three directions at right angles, whose walls scatter every electron diffusely. Wires in other directions may differ: in our two tests on cubic metals, they gave up to 7% more in NiAl, and about twice as much in ReO₃.", "The mean free path isn't scaled to the converged plasma energy, and its convergence with the mesh for the Fermi surface wasn't checked. With an eighth of the points on the mesh for the Fermi surface, the resistivity comes out 1% higher, and changes by up to 3% along single directions, and the wire's differs by 1%. The full mesh's density of states is within 3% of the converged one. The phonons' own mesh wasn't refined. At q = (0, 0, 0.5), q = (0, 0.5, 0.5), q = (0.5, 0, 0) and q = (0.5, 0.5, 0) in the reciprocal axes of the cell that is given, where a distortion would double the primitive cell, the phonons are merely interpolated, so an instability there could be missed.", "The remaining notes are on the crystal's structure and ground state.", "Learned potentials relaxed some other structures of this formula and put them higher, and DFT didn't calculate them, so one may still be lower."]}, "run_times": {"this_property": ["r²SCAN single point, 2 runs (8 atoms): 3 s (64 k-points) and 10 s (672 k-points) on 4 vCPUs (AMD EPYC 9R45).", "r²SCAN relaxation (8 atoms, 320 k-points, 6 steps): 12 s on 4 vCPUs (AMD EPYC 9R45).", "r²SCAN DFPT electron–phonon coupling with its ground state, Boltzmann resistivity and Eliashberg equations (8 atoms, 216 k-points, 8-point q-mesh, 4,096-point fine k- and q-mesh): 39 min on 60 vCPUs (Intel Xeon).", "Together these used 39 vCPU-hours."]}}